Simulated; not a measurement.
{"material": "amorphous B₅₇Mg₃₁Si₁₂ oxide", "family": "silicate glasses and oxynitrides", "design": {"base": "B", "second": "Si", "second_percent": 12, "third": "Mg", "third_percent": 31, "fourth": null, "fourth_percent": 0, "nitrogen": 0}, "nominal_atomic_percent": {"B": 23.7, "Mg": 12.89, "O": 58.42, "Si": 4.99}, "method": "One cell of this glass, which learned potentials quenched from the melt and DFT then relaxed. One cell's values scatter about the glass's. Springs kept the hot anions from pairing. So fast a quench leaves more disorder than a real glass has, and the composition may really crystallise or unmix. VASP then calculated the cells in r²SCAN+rVV10 at one k-point, without spin. A learned potential proposes how the ions follow a strain or a field, and directions in which it slides are pinned. That can leave one cell's modulus a fifth too high. The moduli are Voigt's averages, an upper bound. Neighbours are counted within 1.32 times the cation's usual distance to its three nearest anions, and their means are over the cations. The mean bond length averages each kind of bond's median. The formation energy is from the elements' crystals and molecules, with no correction. The electrons' responses are plain r²SCAN's. The spectrum is of independent electrons on a finer mesh, with the empty bands raised by HSE06's shift. Tauc's line is fitted where α is 30,000 to 200,000 per cm, and no gap is given where it ends well below the cells' lowest transitions. The index is at 633 nm, from ε∞ in a finite field, with that spectrum's dispersion.", "check_against_measurements": {"summary": "Against measurements on dense films and bulk glasses of oxides and oxynitrides, this method's mean error, and its root-mean-square error in a change, were: density 1% low and 5% (45 cases); Young's modulus 18% low and 21% (29 cases); index 1% high and 3% (34 cases); dielectric constant κ 3% low and 37% (76 cases); Tauc gap 13% low and 23% (31 cases, and 1 with no value). Over amorphous materials of all sorts, they were 1% high and 2% for 50 bond lengths, and 1% high and 13% for 53 coordination numbers. No formation energy or thermal conductivity was compared.", "properties": {"density": {"bar": "met", "least_change_taken_as_resolved": "12%"}, "Young's modulus": {"bar": "missed, with an error in a change of 21% (23% among films), against a bar of 11% and 64% for predicting no change", "least_change_taken_as_resolved": "26%"}, "refractive index": {"bar": "missed, with an error in a change of 4.1% among films, against a bar of 3.5% and 19% for predicting no change", "least_change_taken_as_resolved": "7%"}, "dielectric constant κ": {"bar": "missed, with an error in a change of 37% (45% among films), against a bar of 15% and 90% for predicting no change", "least_change_taken_as_resolved": "57%"}, "Tauc gap": {"bar": "missed, with an error in a change of 23%, against a bar of 9% and 39% for predicting no change", "least_change_taken_as_resolved": "26%"}, "mean bond length": {"bar": "missed, with an error in a change of 2.7% among films, against a bar of 2% and 22% for predicting no change", "least_change_taken_as_resolved": "4%"}, "mean coordination number": {"bar": "missed, with an error in a change of 13% (15% among films), against a bar of 10% and 69% for predicting no change", "least_change_taken_as_resolved": "17%"}}}, "atoms_in_the_cell": {"B": 24, "Mg": 13, "O": 59, "Si": 5}, "density_g_per_cm3": 2.47, "youngs_modulus_gpa": 73.428, "mean_coordination": 3.786, "mean_bond_length_angstrom": 1.679, "formation_energy_ev_per_atom": -2.731, "static_dielectric_constant": 5.667, "refractive_index": 1.569, "tauc_gap_ev": 6.803, "bulk_modulus_gpa": 52.587, "shear_modulus_gpa": 28.971, "electronic_dielectric_constant": 2.43, "hse06_gap_between_levels_at_gamma_ev": 5.966, "failures": [], "structure_from_the_learned_potential": {"cubic_cell_side_angstrom": 10.421, "positions_angstrom": {"B": [[5.515, 4.222, 5.18], [0.49, 8.028, 8.841], [1.829, 2.566, 4.484], [4.058, 0.806, 7.268], [4.929, 6.34, 4.203], [3.501, 0.864, 1.238], [9.891, 2.185, 7.471], [5.203, 9.851, 0.38], [7.589, 8.671, 7.027], [2.39, 5.304, 10.101], [2.596, 9.395, 6.222], [4.254, 4.883, 1.164], [8.157, 10.214, 4.235], [7.676, 0.005, 0.235], [9.129, 9.715, 1.97], [5.914, 6.895, 7.245], [4.785, 2.692, 8.63], [5.888, 3.232, 1.831], [6.688, 2.211, 10.092], [6.537, 8.248, 3.432], [3.431, 0.893, 3.788], [10.167, 5.3, 1.403], [0.98, 3.355, 9.031], [1.296, 1.504, 0.506]], "Mg": [[9.887, 2.411, 2.698], [3.104, 8.308, 4.037], [2.919, 7.043, 7.715], [0.171, 0.5, 5.446], [10.261, 8.094, 5.611], [5.652, 5.412, 9.316], [5.288, 9.426, 5.496], [1.564, 0.421, 8.593], [0.504, 5.345, 7.462], [7.121, 1.219, 7.014], [2.555, 8.202, 0.379], [6.105, 7.535, 0.685], [10.108, 4.869, 4.16]], "O": [[0.649, 1.98, 4.27], [0.385, 6.908, 4.056], [6.414, 3.234, 5.359], [1.34, 8.999, 9.334], [1.843, 3.979, 4.584], [1.457, 9.391, 5.495], [4.834, 6.656, 7.959], [8.801, 9.802, 0.64], [2.956, 4.647, 0.741], [4.766, 3.964, 2.091], [5.013, 5.886, 0.714], [9.477, 5.436, 5.902], [8.687, 3.34, 3.938], [1.141, 2.18, 9.69], [3.954, 10.129, 4.126], [3.555, 6.133, 4.326], [6.343, 3.244, 0.508], [0.211, 1.042, 7.311], [6.539, 9.644, 0.064], [9.187, 5.261, 0.437], [4.548, 3.944, 8.85], [1.388, 4.62, 9.365], [6.798, 5.814, 7.011], [2.147, 8.163, 2.357], [0.781, 7.428, 7.625], [8.518, 0.172, 2.847], [8.576, 7.685, 6.762], [3.483, 8.371, 6.123], [2.977, 1.833, 4.708], [0.317, 3.343, 7.842], [3.228, 1.288, 2.48], [2.248, 5.549, 6.597], [2.476, 0.717, 0.333], [2.878, 0.021, 7.123], [8.62, 2.399, 7.299], [0.433, 1.434, 1.437], [6.917, 9.261, 4.272], [4.448, 8.748, 0.375], [10.045, 8.807, 2.366], [5.249, 7.651, 3.937], [4.792, 0.665, 0.801], [5.204, 0.568, 6.654], [7.235, 6.669, 9.753], [9.051, 5.544, 8.314], [7.041, 7.835, 2.316], [6.077, 2.082, 8.862], [6.481, 2.495, 2.806], [7.57, 1.055, 4.851], [5.844, 5.369, 4.444], [4.28, 4.091, 5.72], [2.635, 6.554, 9.69], [0.499, 6.46, 1.445], [6.266, 8.155, 6.789], [9.229, 9.681, 4.95], [3.809, 1.799, 8.177], [10.369, 4.316, 2.276], [7.674, 1.348, 0.03], [9.829, 7.618, 9.61], [7.794, 9.869, 7.435]], "Si": [[7.35, 2.538, 4.2], [8.807, 6.362, 9.727], [8.406, 6.045, 6.897], [0.642, 7.588, 2.604], [2.954, 4.929, 5.335]]}}, "structure_relaxed_by_dft": {"cubic_cell_side_angstrom": 10.372, "positions_angstrom": {"B": [[5.49, 4.191, 5.175], [0.464, 8.013, 8.812], [1.83, 2.537, 4.455], [4.037, 0.79, 7.238], [4.908, 6.28, 4.137], [3.527, 0.901, 1.176], [9.85, 2.197, 7.411], [5.225, 9.847, 0.338], [7.566, 8.647, 7.05], [2.339, 5.321, 10.095], [2.589, 9.333, 6.179], [4.201, 4.87, 1.203], [8.113, 10.138, 4.232], [7.702, 0.03, 0.194], [9.129, 9.681, 1.965], [5.874, 6.867, 7.199], [4.729, 2.701, 8.614], [5.862, 3.206, 1.838], [6.684, 2.241, 10.018], [6.533, 8.178, 3.394], [3.452, 0.882, 3.745], [10.083, 5.245, 1.387], [0.937, 3.369, 9.012], [1.279, 1.491, 0.52]], "Mg": [[9.814, 2.347, 2.687], [3.094, 8.241, 4.005], [2.891, 7.024, 7.675], [0.171, 0.465, 5.419], [10.223, 8.01, 5.583], [5.557, 5.41, 9.296], [5.274, 9.373, 5.464], [1.568, 0.448, 8.56], [0.494, 5.34, 7.437], [7.079, 1.22, 7.006], [2.563, 8.208, 0.37], [6.074, 7.516, 0.691], [10.09, 4.801, 4.141]], "O": [[0.655, 1.938, 4.25], [0.427, 6.838, 4.028], [6.377, 3.195, 5.372], [1.306, 8.991, 9.315], [1.825, 3.952, 4.562], [1.456, 9.318, 5.444], [4.786, 6.612, 7.9], [8.825, 9.793, 0.63], [2.888, 4.668, 0.801], [4.72, 3.915, 2.087], [4.969, 5.881, 0.765], [9.449, 5.431, 5.857], [8.661, 3.296, 3.96], [1.054, 2.197, 9.684], [3.956, 10.06, 4.089], [3.53, 6.088, 4.276], [6.334, 3.24, 0.519], [0.231, 1.056, 7.264], [6.562, 9.613, 0.064], [9.074, 5.238, 0.444], [4.443, 3.93, 8.909], [1.332, 4.638, 9.359], [6.744, 5.782, 6.922], [2.163, 8.099, 2.319], [0.776, 7.417, 7.595], [8.497, 0.178, 2.846], [8.532, 7.647, 6.759], [3.49, 8.315, 6.076], [2.997, 1.828, 4.659], [0.325, 3.352, 7.793], [3.266, 1.272, 2.434], [2.22, 5.543, 6.566], [2.49, 0.757, 0.282], [2.86, 0.001, 7.092], [8.578, 2.411, 7.232], [0.459, 1.346, 1.482], [6.886, 9.193, 4.241], [4.447, 8.755, 0.363], [10.022, 8.757, 2.371], [5.233, 7.589, 3.864], [4.815, 0.732, 0.708], [5.187, 0.553, 6.633], [7.147, 6.655, 9.668], [8.981, 5.496, 8.271], [7.076, 7.758, 2.294], [6.055, 2.137, 8.787], [6.451, 2.465, 2.814], [7.519, 1.014, 4.86], [5.816, 5.307, 4.39], [4.255, 4.086, 5.728], [2.618, 6.556, 9.653], [0.478, 6.4, 1.421], [6.232, 8.145, 6.793], [9.177, 9.591, 4.952], [3.773, 1.794, 8.141], [10.293, 4.244, 2.24], [7.685, 1.37, 10.329], [9.745, 7.583, 9.559], [7.77, 9.838, 7.491]], "Si": [[7.316, 2.502, 4.213], [8.72, 6.331, 9.672], [8.353, 6.004, 6.848], [0.658, 7.525, 2.575], [2.928, 4.91, 5.313]]}}, "run_times": ["melt and quench on the learned potential PET-MAD-S 1.6 (with VASP's single points, to correct its pressure), 6 runs (101 atoms): 6,471 to 6,590 s each on 4 vCPUs (AMD EPYC).", "r²SCAN+rVV10 relaxation in VASP, 6 runs (101 atoms): 220 to 513 s each on 16 vCPUs (AMD EPYC).", "r²SCAN response to a field in VASP, 4 runs (101 atoms): 491 to 768 s each on 16 vCPUs (AMD EPYC, Intel Xeon).", "r²SCAN+rVV10 force constants in VASP, 4 runs (101 atoms): 396 to 487 s each on 16 vCPUs (AMD EPYC, Intel Xeon).", "r²SCAN+rVV10 elastic constants in VASP, 6 runs (101 atoms): 554 to 1,232 s each on 16 vCPUs (AMD EPYC, Intel Xeon).", "HSE06 levels in VASP, 4 runs (101 atoms): 80 to 148 s each on 16 vCPUs (AMD EPYC).", "r²SCAN optical spectrum in VASP, 4 runs (101 atoms): 340 to 632 s each on 16 vCPUs (AMD EPYC, Intel Xeon)."]}